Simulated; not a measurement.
{"material": "Ta3Ge", "space_group": "I-4 (82)", "method": "Plane-wave PAW DFT in our DFT code, on a perfect, fully ordered crystal, which may really be disordered, or stable only at another pressure or temperature. The main method, r²SCAN, relaxed it at 0 K within its space group, and searched its primitive cell for a lower electronic or magnetic state. Its Fermi surface is in r²SCAN, PBEsol, LAK (the meta-GGA of Lebeda, Aschebrock and Kümmel), HSE06 and r²SCAN with spin–orbit coupling, all from that structure and any moments, with no further search. Spin–orbit coupling is left out unless it's named. The interpolated bands were cut into sheets at a row of energies, for a thermal mean at 295 K, and Chambers's formula was summed over the electrons' semiclassical orbits on them, without magnetic breakdown. Except in any section on phonons, the scattering isn't calculated. Every state is assumed to have either the same mean free path λ or the same relaxation time, whose size then cancels from the weak-field Hall coefficient. In r²SCAN, PBEsol, LAK and r²SCAN with spin–orbit coupling the sheets are the program's coarser ones, since the run with the usual ones failed. The Hall tensors for assumed scattering in r²SCAN, PBEsol, LAK and r²SCAN with spin–orbit coupling, at 295 K, and any bands' parts of them, come instead from further runs, in which our own code summed the weak-field limit of Chambers's formula over the sheets' triangles, with no orbits. Those sheets were cut at the usual accuracy.", "definitions": "The Hall tensor R is that of E = (R B) × J, and is negative for electrons. Its mean is a third of its trace. The Hall density is 1/|eR|, from that mean, and counts the carriers only for a single round pocket. ρλ is the resistivity times an equal path, and its mean is that of the mean conductivity. The Hall mobility is the size of the mean R over the mean resistivity, so in an anisotropic metal it mixes directions. It's left out where the anisotropy is extreme, or puts it above the mobility for every choice of axes. The ballistic conductance is per area of the named plane. x lies along a, y in the plane of a and b, and z at right angles to both.", "tests": "Our tests, as shares of a Hall tensor's largest component (or of 0.5e-10 m³/C, if that is more), for assumed scattering: in the main method, finer meshes and sheets moved about 4,000 metals' tensors at 0 K by a median 0.3%, about one in 100 by over 10%, and the worst by 56%. Our own sum over the triangles stands in for the orbits where the usual sheets failed, where ρλ differs over tenfold between directions, or where the tensors at 0 and 295 K lie very far apart. In PBEsol, VASP with BoltzTraP2 repeated 131 cells of up to 8 atoms within a median 2.5% for equal paths and 5% for equal times, though a tenth were over about 20% off, and the worst 73%. The finer settings moved the mean transverse magnetoresistance at 100 T nm by a median 0.3% of itself and up to 20%, where it's over 0.001%. HSE06's k-mesh is twice as coarse as the others', and neither it nor the phonons' meshes were tested.", "lab_check": "Our Hall coefficients missed their lab check, which was fixed beforehand for equal paths. In 15 nonmagnetic compounds at room temperature, two of them silicides and none an aluminide, the main method's differed from the measured ones by a median 59%, with one sign wrong, and 5 of 14 elements' signs were wrong too. For equal times the compounds' differed by 57%, with no sign wrong. With the phonons' own scattering they differed by 39%, with no sign wrong, in the 14 that gave a value. Most of the measurements are of films or were read off figures, and three doubtful ones were left out. Other studies of three of our worst misses, which we looked for only afterwards, differ from those used by up to tenfold and lie nearer to ours, so these figures may overstate our errors up to twofold.", "series": ["The Ge–Ta system: Hall coefficients"], "doubts": ["Some of these results are doubtful; see the notes after them."], "with_the_phonons'_scattering": "Its phonons weren't calculated, so its stability is unchecked too.", "Hall_coefficient_at_295_K_for_assumed_scattering_1e-10_m3_C": {"r²SCAN": {"equal_mean_free_paths": {"field along a": 12.7, "field along c": 2.38, "mean": 9.25}, "equal_relaxation_times": {"field along a": 6.33, "field along c": 3.13, "mean": 5.26}}, "PBEsol": {"equal_mean_free_paths": {"field along a": 8.29, "field along c": 12.0, "mean": 9.52}, "equal_relaxation_times": {"field along a": 4.73, "field along c": 17.1, "mean": 8.87}}, "LAK": {"equal_mean_free_paths": {"field along a": 15.5, "field along c": -3.31, "mean": 9.2}, "equal_relaxation_times": {"field along a": 8.57, "field along c": -4.49, "mean": 4.22}}, "HSE06": {"equal_mean_free_paths": {"field along a": 24.1, "field along c": -0.568, "mean": 15.9}, "equal_relaxation_times": {"field along a": 11.8, "field along c": -1.1, "mean": 7.51}}, "r²SCAN with spin–orbit coupling": {"equal_mean_free_paths": {"field along a": 10.1, "field along c": 0.301, "mean": 6.84}, "equal_relaxation_times": {"field along a": 8.62, "field along c": 1.56, "mean": 6.26}}}, "its_mean_for_equal_paths": {"sign": "All 5 methods with a value have it positive, though they share that assumption.", "range_across_methods_1e-10_m3_C": 9.06, "as_percent_of_their_mean_size": 89.0}, "from_that_mean": {"r²SCAN": {"sign": "as of holes", "Hall_density_1e22_per_cm3": 0.675, "Hall_density_per_atom": 0.117, "Hall_mobility_for_each_nm_of_path_cm2_V_s": 2.76}, "PBEsol": {"sign": "as of holes", "Hall_density_1e22_per_cm3": 0.656, "Hall_density_per_atom": 0.113, "Hall_mobility_for_each_nm_of_path_cm2_V_s": 2.76}, "LAK": {"sign": "as of holes", "Hall_density_1e22_per_cm3": 0.678, "Hall_density_per_atom": 0.117, "Hall_mobility_for_each_nm_of_path_cm2_V_s": 2.74}, "HSE06": {"sign": "as of holes", "Hall_density_1e22_per_cm3": 0.393, "Hall_density_per_atom": 0.0679, "Hall_mobility_for_each_nm_of_path_cm2_V_s": 4.16}, "r²SCAN with spin–orbit coupling": {"sign": "as of holes", "Hall_density_1e22_per_cm3": 0.912, "Hall_density_per_atom": 0.158, "Hall_mobility_for_each_nm_of_path_cm2_V_s": 1.59}}, "by_band_in_r²SCAN_for_equal_paths": {"about": "The bands near the Fermi level, upwards in energy, but for those with next to no part. Two that a screw axis sticks together on a face of the zone count as one.", "bands": [{"percent_of_the_conductivity": 0.6, "part_of_the_mean_Hall_coefficient_1e-10_m3_C": 0.456}, {"percent_of_the_conductivity": 56.5, "part_of_the_mean_Hall_coefficient_1e-10_m3_C": 20.9}, {"percent_of_the_conductivity": 42.7, "part_of_the_mean_Hall_coefficient_1e-10_m3_C": -11.9}, {"percent_of_the_conductivity": 0.2, "part_of_the_mean_Hall_coefficient_1e-10_m3_C": -0.19}]}, "magnetoresistance": {"about": "The rise of the resistivity in a field, in % and to no finer than 0.001, for equal paths. It depends only on the field times the path. A mean is over fields and currents along x, y and z. These values have no lab check.", "transverse_mean": {"r²SCAN": {"100 T nm": 4.7, "1000 T nm": 120.0}, "PBEsol": {"100 T nm": 4.6, "1000 T nm": 130.0}, "LAK": {"100 T nm": 4.3, "1000 T nm": 110.0}, "HSE06": {"100 T nm": 4.5, "1000 T nm": 120.0}, "r²SCAN with spin–orbit coupling": {"100 T nm": 4.0, "1000 T nm": 120.0}}, "longitudinal_mean": {"r²SCAN": {"100 T nm": 1.5, "1000 T nm": 26.0}, "PBEsol": {"100 T nm": 1.4, "1000 T nm": 23.0}, "LAK": {"100 T nm": 1.6, "1000 T nm": 28.0}, "HSE06": {"100 T nm": 1.4, "1000 T nm": 23.0}, "r²SCAN with spin–orbit coupling": {"100 T nm": 1.7, "1000 T nm": 29.0}}, "in_r²SCAN_at_100_T_nm": {"field along x": {"current along x": 1.4, "current along y": 3.9, "current along z": 4.5}, "field along y": {"current along x": 3.9, "current along y": 1.4, "current along z": 4.5}, "field along z": {"current along x": 5.8, "current along y": 5.8, "current along z": 1.8}}}, "Fermi_surface": {"r²SCAN": {"rho_lambda_1e-16_ohm_m2": {"along a": 30.4, "along c": 41.9, "mean": 33.5}, "mean_speed_1e5_m_s": 1.93, "ballistic_conductance_1e15_S_m2": {"(001)": 0.19, "(100)": 0.237, "(110)": 0.236, "(101)": 0.203, "(111)": 0.211}}, "PBEsol": {"rho_lambda_1e-16_ohm_m2": {"along a": 31.4, "along c": 42.9, "mean": 34.5}, "mean_speed_1e5_m_s": 1.78, "ballistic_conductance_1e15_S_m2": {"(001)": 0.183, "(100)": 0.23, "(110)": 0.229, "(101)": 0.198, "(111)": 0.205}}, "LAK": {"rho_lambda_1e-16_ohm_m2": {"along a": 31.4, "along c": 39.2, "mean": 33.6}, "mean_speed_1e5_m_s": 1.94, "ballistic_conductance_1e15_S_m2": {"(001)": 0.199, "(100)": 0.232, "(110)": 0.232, "(101)": 0.208, "(111)": 0.214}}, "HSE06": {"rho_lambda_1e-16_ohm_m2": {"along a": 34.6, "along c": 47.8, "mean": 38.2}, "mean_speed_1e5_m_s": 2.31, "ballistic_conductance_1e15_S_m2": {"(001)": 0.168, "(100)": 0.208, "(110)": 0.208, "(101)": 0.178, "(111)": 0.185}}, "r²SCAN with spin–orbit coupling": {"rho_lambda_1e-16_ohm_m2": {"along a": 40.7, "along c": 48.5, "mean": 43.0}, "mean_speed_1e5_m_s": 1.61, "ballistic_conductance_1e15_S_m2": {"(001)": 0.16, "(100)": 0.18, "(110)": 0.18, "(101)": 0.165, "(111)": 0.169}}}, "at_0_K": {"Hall_coefficient_1e-10_m3_C": {"r²SCAN": {"equal_mean_free_paths": {"field along a": 20.1, "field along c": 7.28, "mean": 15.8}, "equal_relaxation_times": {"field along a": 14.1, "field along c": 8.77, "mean": 12.3}}, "r²SCAN with spin–orbit coupling": {"equal_mean_free_paths": {"field along a": 21.1, "field along c": 9.62, "mean": 17.3}, "equal_relaxation_times": {"field along a": 16.3, "field along c": 3.94, "mean": 12.2}}}, "largest_change_of_a_component_with_finer_meshes_and_sheets_in_r²SCAN": {"equal_mean_free_paths": {"1e-10_m3_C": 0.039, "percent_of_the_largest_component": 0.2}, "equal_relaxation_times": {"1e-10_m3_C": 0.05, "percent_of_the_largest_component": 0.4}}}, "copper_calculated_likewise": {"Hall_coefficient_at_295_K_1e-10_m3_C": {"with_the_phonons'_scattering": {"r²SCAN": -0.399, "PBEsol": -0.389, "RPBE": -0.477}, "equal_mean_free_paths": {"r²SCAN": -0.357, "PBEsol": -0.358, "LAK": -0.35, "HSE06": -0.375}, "equal_relaxation_times": {"r²SCAN": -0.452, "PBEsol": -0.453, "LAK": -0.444, "HSE06": -0.472}}, "transverse_magnetoresistance_at_100_T_nm_percent": {"r²SCAN": 0.027, "PBEsol": 0.027, "LAK": 0.027, "HSE06": 0.028}}, "structure_in_r²SCAN": {"conventional_cell": {"lengths_A": [10.3526, 10.3526, 5.1589], "angles_deg": [90.0, 90.0, 90.0]}, "primitive_vectors_A": [[-5.1763, 5.1763, 2.5795], [5.1763, -5.1763, 2.5795], [5.1763, 5.1763, -2.5795]], "fractional_sites": [["Ta", 0.3839, 0.2546, 0.1593], ["Ta", 0.0954, 0.2247, 0.8407], ["Ta", 0.7454, 0.9046, 0.1293], ["Ta", 0.7753, 0.6161, 0.8707], ["Ta", 0.6192, 0.1047, 0.6826], ["Ta", 0.4221, 0.9366, 0.3174], ["Ta", 0.8953, 0.5779, 0.5146], ["Ta", 0.0634, 0.3808, 0.4854], ["Ta", 0.2054, 0.6801, 0.9046], ["Ta", 0.7755, 0.3008, 0.0954], ["Ta", 0.3199, 0.2245, 0.5253], ["Ta", 0.6992, 0.7946, 0.4747], ["Ge", 0.9454, 0.7629, 0.236], ["Ge", 0.5269, 0.7094, 0.764], ["Ge", 0.2371, 0.4731, 0.1825], ["Ge", 0.2906, 0.0546, 0.8175]]}, "notes_on_the_results": {"doubts": ["In HSE06 the program warned of a possible lower state, with a gap or unpaired spins, though true metals can get that warning too. None was searched for."]}, "run_times": ["relaxation of the crystal in our DFT code, with no result as it ran out of memory: 116 s on 32 vCPUs (AMD EPYC 9755).", "r²SCAN relaxation of the crystal, with a search for lower electronic states, in our DFT code (16 atoms): 171 s on one H100.", "r²SCAN Fermi sheets at 295 K, with their orbits in a magnetic field, in our DFT code, in which at least one calculation stopped for want of memory: 276 s on 16 vCPUs (Intel Xeon).", "r²SCAN Fermi sheets at 295 K, with their orbits in a magnetic field, in our DFT code (16 atoms): 114 s on 16 vCPUs (AMD EPYC).", "r²SCAN Fermi sheets at 0 K, with their orbits in a magnetic field, in our DFT code, 2 runs (16 atoms): 279 to 478 s each on 16 vCPUs (AMD EPYC, Intel Xeon).", "PBEsol Fermi sheets at 295 K, with their orbits in a magnetic field, in our DFT code, in which at least one calculation stopped for want of memory: 576 s on 16 vCPUs (Intel Xeon).", "PBEsol Fermi sheets at 295 K, with their orbits in a magnetic field, in our DFT code (16 atoms): 247 s on 16 vCPUs (Intel Xeon).", "LAK Fermi sheets at 295 K, with their orbits in a magnetic field, in our DFT code, in which at least one calculation stopped for want of memory: 241 s on 16 vCPUs (AMD EPYC).", "LAK Fermi sheets at 295 K, with their orbits in a magnetic field, in our DFT code (16 atoms): 255 s on 16 vCPUs (Intel Xeon).", "HSE06 Fermi sheets at 295 K, with their orbits in a magnetic field, in our DFT code (16 atoms): 1,694 s on 16 vCPUs (Intel Xeon).", "r²SCAN with spin–orbit coupling Fermi sheets at 295 K, with their orbits in a magnetic field, in our DFT code, in which at least one calculation stopped for want of memory, 2 runs: 446 to 452 s each on 16 vCPUs (AMD EPYC 9755, Intel Xeon).", "r²SCAN with spin–orbit coupling Fermi sheets at 295 K, with their orbits in a magnetic field, in our DFT code (16 atoms): 318 s on 32 vCPUs (Intel Xeon).", "r²SCAN with spin–orbit coupling Fermi sheets at 0 K, with their orbits in a magnetic field, in our DFT code, in which at least one calculation stopped for want of memory: 446 s on 16 vCPUs (AMD EPYC).", "r²SCAN with spin–orbit coupling Fermi sheets at 0 K, with their orbits in a magnetic field, in our DFT code (16 atoms): 369 s on 32 vCPUs (AMD EPYC).", "r²SCAN Fermi sheets at 295 K, for the sum over their triangles, in our DFT code (16 atoms): 723 s on 16 vCPUs (AMD EPYC).", "PBEsol Fermi sheets at 295 K, for the sum over their triangles, in our DFT code (16 atoms): 532 s on 16 vCPUs (AMD EPYC).", "LAK Fermi sheets at 295 K, for the sum over their triangles, in our DFT code, in which at least one calculation stopped for want of memory (16 atoms): 215 s on 16 vCPUs (AMD EPYC).", "LAK Fermi sheets at 295 K, for the sum over their triangles, in our DFT code (16 atoms): 385 s on 32 vCPUs (AMD EPYC).", "r²SCAN with spin–orbit coupling Fermi sheets at 295 K, for the sum over their triangles, in our DFT code, in which at least one calculation stopped for want of memory: 222 s on 16 vCPUs (AMD EPYC).", "r²SCAN with spin–orbit coupling Fermi sheets at 295 K, for the sum over their triangles, in our DFT code, in which at least one calculation stopped for want of memory (16 atoms): 1,794 s on 32 vCPUs (Intel Xeon).", "r²SCAN with spin–orbit coupling Fermi sheets at 295 K, for the sum over their triangles, in our DFT code (16 atoms): 3,150 s on 32 vCPUs (AMD EPYC)."]}